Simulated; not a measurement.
{"formula": "HfTi7N8", "space_group": "Fm-3m", "property": "lattice thermal conductivity", "of": {"temperature_K": 600}, "method": {"name": "the phonons' Boltzmann equation with three-phonon, four-phonon and isotope scattering but none by electrons, and wave-like tunnelling between branches, on forces from r²SCAN", "program": "The DFT code, phono3py 4.13 and FourPhonon 1.3, with our own scripts for the force constants", "known_error": "In our test on six metals, against the lattice's part in published calculations that have the electrons' scattering, three came within 15% and three were about 2 to 4 times too high, and four carbides and nitrides that we checked for their high values were 4 to 9 times too high."}, "notes": ["The conductivity is the ordered model's. Scattering by disorder is left out, so the disordered alloy's may be several times lower, above all where it mixes unlike masses.", "The conductivity is a mean over directions, for the perfect lattice as it is at 0 K, whether or not that survives to this temperature.", "The force constants were fitted to the forces in 40 randomly displaced supercells, without the long-range forces of Born charges, which need a gap.", "In r²SCAN the crystal has no gap, or one of under 0.1 eV. Heat that electrons carry, which is most of a good metal's, is left out, and so is their scattering of phonons. In our test, InAs, InSb and black phosphorus, whose calculated gaps are under 0.1 eV, came within 13% of their measured conductivities. Cu, TiC and θ-TaN came within 15% of the lattice's part in published calculations that have that scattering, but W was 4 times as high. Al was about 2 to 3.5 times as high as published even without it. TiN, HfN, TaC and NbC, which were checked for their high values, were 4 to 9 times as high as published lattice parts.", "The strongest bonds set the cubic forces' share, which says little of a loosely held atom.", "The carriers' medians are weighted by the heat that each mode carries, and that of the free path needn't be the product of the other two. These medians follow whichever modes still carry the heat, so more scattering can raise them.", "Branches are counted from the lowest at each wavevector.", "The phonons' mesh has 343 wavevectors, and a listed mode's share of the heat is that of all its equivalent wavevectors together. The modes nearest Γ also stand for the longer waves that the mesh misses, so their shares, and those of the lowest frequencies, depend on the mesh. The four-phonon rates are sampled at random, so the lifetime and share of a mode that is scattered mostly that way can be far off.", "Tunnelling between branches is in the conductivity, and is left out of the shares of the heat and of the medians. Tunnelling isn't calculated again for any figure in grains, with one isotope or without four-phonon scattering.", "The grains' walls are taken to scatter every phonon.", "This cell is nearly made up of copies of a smaller one, whose branches it folds together, so tunnelling's share isn't settled. In our test, on structures that a learned potential relaxed and with its forces, practically pure MgO, Si and AlN in cells of 16 to 64 atoms got 11 to 25% less conductivity than in their own cells, and up to 22% of it counted as tunnelling, against under 1%.", "The heat capacity and the diffusivity too are the vibrations' alone.", "The supercells' electrons are smeared by 0.2 eV, which weakens any anomaly that comes from the Fermi surface.", "Wavevectors q are in the reciprocal axes of the conventional cell.", "The values leave out spin–orbit coupling."], "caution": "Some of these results are doubtful; see the notes after them.", "structure": {"cell": {"a": 8.554}, "sites": [["Hf", "4a", 0, 0, 0], ["Ti", "4b", 0.5, 0.5, 0.5], ["Ti", "24d", 0, 0.25, 0.25], ["N", "8c", 0.25, 0.25, 0.25], ["N", "24e", 0.254, 0, 0]], "relaxed_in": "r²SCAN", "starting_structure": "an ordered model of a disordered alloy, made by putting other elements into a structure from the Materials Project or the Crystallography Open Database and relaxing it with the learned potential PET-OMat"}, "values": {"conductivity_W_per_m_K": 8.6, "isotopically_pure_conductivity_W_per_m_K": 8.8, "conductivity_in_100_nm_grains_W_per_m_K": 5.6, "lattice_thermal_diffusivity_mm2_per_s": 2.2, "isochoric_heat_capacity_MJ_per_m3_K": 3.91, "heat_carriers": {"median_free_path_nm": 34, "median_speed_km_per_s": 4.4, "median_lifetime_ps": 7.2, "percent_of_heat_capacity_that_carries_half_the_heat": 0.58}, "frequency_below_which_heat_is_carried_cm-1": {"50%": 93, "90%": 207}, "percent_of_heat_by_frequency_cm-1": {"0 to 75": 20, "75 to 100": 31, "100 to 125": 13, "125 to 150": 8, "150 to 175": 4, "175 to 200": 11, "200 to 225": 7, "225 to 250": 2, "over 250": 4}, "percent_of_heat_by_branch": {"1": 28, "2": 17, "3": 28, "4": 1, "5": 1, "6": 3, "7 to 48": 23}, "modes_that_carry_the_most_heat": [{"branch": 3, "at": "q = (1/7, 1/7, 1/7)", "equivalent_wavevectors": 8, "frequency_cm-1": 78, "speed_km_per_s": 7.8, "lifetime_ps": 22, "percent_of_heat": 17.8}, {"branch": 1, "at": "q = (2/7, 0, 0)", "equivalent_wavevectors": 6, "frequency_cm-1": 56, "speed_km_per_s": 4.8, "lifetime_ps": 38, "percent_of_heat": 8.5}, {"branch": 2, "at": "q = (2/7, 0, 0)", "equivalent_wavevectors": 6, "frequency_cm-1": 56, "speed_km_per_s": 4.8, "lifetime_ps": 38, "percent_of_heat": 8.5}, {"branch": 1, "at": "q = (2/7, 2/7, 0)", "equivalent_wavevectors": 12, "frequency_cm-1": 78, "speed_km_per_s": 4.4, "lifetime_ps": 20, "percent_of_heat": 6.2}, {"branch": 1, "at": "q = (4/7, 2/7, 0)", "equivalent_wavevectors": 24, "frequency_cm-1": 113, "speed_km_per_s": 3.1, "lifetime_ps": 13, "percent_of_heat": 3.2}, {"branch": 3, "at": "q = (2/7, 2/7, 0)", "equivalent_wavevectors": 12, "frequency_cm-1": 122, "speed_km_per_s": 5.6, "lifetime_ps": 6.3, "percent_of_heat": 3.2}, {"branch": 1, "at": "q = (3/7, 1/7, 1/7)", "equivalent_wavevectors": 24, "frequency_cm-1": 92, "speed_km_per_s": 4.2, "lifetime_ps": 6.2, "percent_of_heat": 3.1}, {"branch": 3, "at": "q = (3/7, 1/7, 1/7)", "equivalent_wavevectors": 24, "frequency_cm-1": 135, "speed_km_per_s": 3.8, "lifetime_ps": 7.2, "percent_of_heat": 3.0}], "heat_capacity_weighted_anharmonic_linewidth_percent_of_frequency": 3.2, "cubic_forces_at_classical_thermal_displacements_percent_of_harmonic": 20, "four_phonon_percent_of_heat_carrying_phonons_scattering": 17, "tunnelling_percent_of_conductivity": null}, "ground_state": {"method": "r²SCAN", "program": "dft", "energy_above_hull_meV_per_atom": 19, "magnetic_order": "none"}, "notes_on_the_results": {"notes": ["Its phonons live so long that scattering by electrons, which is left out, may well dominate. So the conductivity may be several times too high, and fall too fast with temperature.", "The conductivity would be 38% higher without four-phonon scattering, and unchanged in the relaxation-time approximation. The rise without four-phonon scattering is more than those collisions' share suggests, partly since it rests on modes with little other scattering, which are sampled coarsely.", "Our own correction for the longest sound waves, which phono3py's mesh samples poorly, gives 17% of the conductivity.", "A separate calculation of its harmonic spectrum, by frozen waves, found no imaginary mode at its own wavevectors."]}, "run_times": {"this_property": ["Drawing of randomly displaced supercells: 1 s on 4 vCPUs (Intel Xeon).", "r²SCAN single point, 44 runs: from 21 s (48 atoms, 36 k-points) to 1.9 min (80 atoms, 4×4×4 k-mesh) on 16 vCPUs (AMD EPYC), summing to 33 min.", "phono3py and FourPhonon, phonon Boltzmann transport with three-phonon scattering and randomly sampled four-phonon processes, after a fit of force constants to given forces (16 atoms, 343 three-phonon q-points): 36 s on 16 vCPUs (Intel Xeon).", "Together these used 8.9 vCPU-hours."]}}